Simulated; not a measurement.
{"formula": "La4N2Se3", "space_group": "C2/c", "property": "electronic permittivity and Born charges", "method": {"name": "HSE06 perturbation theory, with the ions held, on the structure from r²SCAN+rVV10", "program": "dft", "known_error": "In our tests of HSE06 on 19 crystals without moments, the electronic permittivity was typically 2% from the measured one, and at worst 35% too low."}, "notes": ["Those differ slightly, which adds to the error of any difference between the runs, and can by itself fail a check.", "The indices and the reflectance, at normal incidence, hold well below the gap and above the vibrations, and the polarisability is by Clausius and Mossotti's relation. A single permittivity is a mean over directions, and the single index and the reflectance follow from the mean electronic permittivity. The principal indices are listed lowest first, and the birefringence is their spread.", "Tensors have x along a and y in the plane of a and b, and a Born tensor is that of the atom at its site's listed position, with a row for each direction of the field. An element's sites are numbered in the structure's order.", "The structure's stability wasn't tested in HSE06.", "The remaining notes are on the crystal's structure and ground state.", "The gap in r²SCAN+rVV10 is typically 20 to 30% too narrow, by our tests."], "caution": "Some of these results are doubtful; see the notes after them.", "values": {"electronic_permittivity": 6.44, "refractive_index": 2.54, "principal_refractive_indices": [2.494, 2.557, 2.559], "birefringence": 0.065, "reflectance_below_the_gap": 0.189, "electronic_polarisability_Å3_per_formula_unit": 34.9, "electronic_permittivity_tensor": [[6.4, 0, 0.16], [0, 6.55, 0], [0.16, 0, 6.36]], "born_charges_e": [{"site": "La1", "mean": 3.91, "tensor": [[4.25, -0.1, -0.12], [-0.13, 4.12, -0.4], [-0.13, -0.33, 3.36]]}, {"site": "La2", "mean": 3.94, "tensor": [[3.56, -0.35, 0.34], [-0.46, 4.07, -0.64], [0.34, -0.66, 4.19]]}, {"site": "N", "mean": -4.01, "tensor": [[-3.7, 0.2, -0.23], [0.35, -4.37, 0.37], [-0.13, 0.05, -3.95]]}, {"site": "Se1", "mean": -2.54, "tensor": [[-3.12, 0, -0.06], [0, -2.33, 0], [-0.33, 0, -2.19]]}, {"site": "Se2", "mean": -2.57, "tensor": [[-2.54, 0.19, 0.04], [0.21, -2.65, -0.06], [0.09, -0.07, -2.51]]}]}, "structure": {"cell": {"a": 13.347, "b": 10.342, "c": 6.57, "beta": 89.96}, "sites": [["La", "8f", 0.1255, 0.1816, 0.0295], ["La", "8f", 0.1647, 0.422, 0.5741], ["N", "8f", 0.2058, 0.3745, 0.9164], ["Se", "4e", 0, 0.4031, 0.25], ["Se", "8f", 0.1162, 0.1308, 0.5356]], "relaxed_in": "r²SCAN+rVV10", "starting_structure": "a calculated one from the Materials Project"}, "ground_state": {"method": "r²SCAN+rVV10", "program": "dft", "energy_above_hull_meV_per_atom": 0, "magnetic_order": "none"}, "notes_on_the_results": {"notes": ["The field's k-mesh was a little too coarse. So HSE06's response is corrected by two thirds of the change that r²SCAN shows from that mesh to a converged one, since HSE06's electronic permittivity changed by about that share in our tests. Uncorrected, the mean electronic permittivity is 6.31."]}, "run_times": {"this_property": ["HSE06 single point (18 atoms, 12 k-points): 32 s on 16 vCPUs (AMD EPYC).", "HSE06 DFPT permittivity and Born charges with their ground state (18 atoms, 12 k-points): 17 min on 32 vCPUs (AMD EPYC).", "r²SCAN DFPT permittivity and Born charges with their ground state (18 atoms, 12 k-points): 97 s on 16 vCPUs (AMD EPYC).", "r²SCAN DFPT permittivity and Born charges with their ground state (18 atoms, 32 k-points, further k-points of its own for the field's response): 44 s on 16 vCPUs (AMD EPYC).", "Together these used 9.9 vCPU-hours."]}}